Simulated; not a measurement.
{"formula": "SrMg3Cl8", "space_group": "R-3m", "property": "spin–orbit splittings at the band edges", "method": {"name": "r²SCAN with spin–orbit coupling", "program": "dft", "known_error": "In our tests on 11 semiconductors with no atom heavier than tellurium, r²SCAN's split-off energies were typically 5% under the measured ones (in Carrier and Wei, arXiv:cond-mat/0403409), while its gaps are usually too narrow, and its spin splittings have had only one test against measurement (Sakano et al., arXiv:1205.3005)."}, "notes": ["The bands, and so the gap, were made self-consistent with spin–orbit coupling, with no atom moved.", "The crystal has an inversion, which with time reversal keeps every level twofold, so no band's spins are split.", "The remaining notes are on the crystal's structure and ground state.", "The gap of a halide in r²SCAN+rVV10 is typically 25 to 35% too narrow, by our tests."], "structure": {"cell": {"a": 7.252, "c": 20.566}, "sites": [["Sr", "3a", 0, 0, 0], ["Mg", "9d", 0.5, 0, 0.5], ["Cl", "6c", 0, 0, 0.2349], ["Cl", "18h", 0.1633, 0.8367, 0.0985]], "relaxed_in": "r²SCAN+rVV10", "starting_structure": "a calculated one from the Alexandria database"}, "values": {"r²SCAN_gap_without_the_coupling_eV": 5.87, "r²SCAN_gap_with_the_coupling_eV": 5.83, "valence_top_at": "Γ", "conduction_bottom_at": "Γ", "valence_spin_splitting_meV": 0, "valence_spin_splitting_coefficient_α_eV_Å": 0, "conduction_spin_splitting_meV": 0, "conduction_spin_splitting_coefficient_α_eV_Å": 0}, "ground_state": {"method": "r²SCAN+rVV10", "program": "dft", "energy_above_hull_meV_per_atom": 44, "magnetic_order": "none"}, "notes_on_the_results": {"notes": ["Without the coupling, neither edge is a threefold level that lies clear of the other bands, so no split-off energy is given."]}, "run_times": {"this_property": ["r²SCAN single point, 2 runs (12 atoms): 11 s (50 k-points) and 13 s (5×5×5 k-mesh) on 4 vCPUs (Intel Xeon).", "r²SCAN single point with band energies, 2 runs (12 atoms, 50 k-points): 9 s (bands at 3 k-points) and 21 s (bands at 39 k-points) on 4 vCPUs (Intel Xeon).", "r²SCAN+SOC single point with band energies (12 atoms, 50 k-points, with a search for the band edges over many further k-points): 7 s on 16 vCPUs (Intel Xeon).", "Together these used 5.5 vCPU-minutes."]}}